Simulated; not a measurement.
{"formula": "BaCu5AuP2", "space_group": "P4/mmm", "property": "plasma frequency and Fermi velocity", "method": {"name": "r²SCAN", "program": "The DFT code and BoltzTraP2 26.3.1", "known_error": "In our tests on 28 metals, its plasma frequencies missed the measured ones by 13% in the median and were mostly too high, most of all in the magnets Fe and FeSn, at 1.7 and 2.6 times the measured."}, "notes": ["BoltzTraP2 interpolated the bands from 135 irreducible k-points. The sums over the Fermi surface are at 300 K, without spin–orbit coupling. The plasma frequency is Drude's, unscreened. All electrons are taken to have one mean free path λ, which isn't calculated. Correlations that make electrons heavier are left out."], "structure": {"cell": {"a": 4.133, "c": 8.869}, "sites": [["Ba", "1a", 0, 0, 0], ["Cu", "1d", 0.5, 0.5, 0.5], ["Cu", "4i", 0, 0.5, 0.3174], ["Au", "1b", 0, 0, 0.5], ["P", "2h", 0.5, 0.5, 0.2085]], "relaxed_in": "r²SCAN", "starting_structure": "a calculated one, made by putting other elements into a structure from the Materials Project or the Crystallography Open Database and relaxing it with the learned potential PET-OMat"}, "values": {"plasma_frequency_eV": 4.19, "rms_fermi_velocity_1e5_m_per_s": 7.21, "resistivity_times_mean_free_path_1e-16_ohm_m2": 21.3, "lowest_plasma_frequency_eV": 3.61, "highest_plasma_frequency_eV": 4.45, "resistivity_times_mean_free_path_along_best_axis_1e-16_ohm_m2": 19.1, "resistivity_times_mean_free_path_along_worst_axis_1e-16_ohm_m2": 27.6}, "ground_state": {"method": "r²SCAN", "program": "dft", "energy_above_hull_meV_per_atom": 0, "magnetic_order": "none"}, "notes_on_the_results": {"notes": ["The plasma frequency is 4.45 eV in the ab plane and 3.61 along c, with a root mean square of 4.19. On their own k-mesh, these sums have 0.22 states per eV and atom at the Fermi level.", "The resistivity times λ is 19.1 × 10⁻¹⁶ Ω m² in the ab plane and 27.6 along c, with a harmonic mean of 21.3."]}, "run_times": {"this_property": ["r²SCAN single point with band energies, 2 runs (9 atoms, 294 k-points): 20 s (bands at 60 k-points) and 40 s (bands at 135 k-points) on 4 vCPUs (AMD EPYC).", "r²SCAN single point with band energies (9 atoms, 294 k-points, bands at 320 k-points): 17 s on 16 vCPUs (AMD EPYC).", "BoltzTraP2, band interpolation and Boltzmann transport, 2 runs (9 atoms, 6 bands): 9 s (135 irreducible k-points) and 10 s (60 irreducible k-points) on 4 vCPUs (AMD EPYC).", "Together these used 9.8 vCPU-minutes."]}}